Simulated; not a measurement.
{"formula": "Pu2O3", "space_group": "P-3m1", "property": "a calculation that gave no result", "of": {"calculation": "the dielectric response"}, "method": {"name": "the dielectric response, for the crystal as relaxed in r²SCAN", "program": "dft"}, "notes": ["Perturbation theory here doesn't take r²SCAN with spin. So this calculation moves atoms for the vibrations and the Born charges, and takes the electronic permittivity from HSE06, or failing that from PBEsol. It also repeats the whole in PBEsol, for comparison.", "The remaining notes are on the crystal's structure and ground state.", "A real form can lie above another if it is made at high pressure or temperature. DFT can also misrank two forms, as r²SCAN puts rutile above anatase, and hcp Co above bcc.", "A partly filled 5f shell has several states in r²SCAN, and a calculation can end in one that is up to 0.1 eV per atom above the lowest, with another gap and another ranking of the magnetic orders.", "r²SCAN puts the filled 5f levels of plutonium too high and the empty ones too low, so the real gap may be much wider than r²SCAN's, as it was by 1.5 to 2 eV in our tests of three dioxides.", "r²SCAN can choose the wrong magnetic order, or give one to a crystal that really has none."], "caution": "The crystal's structure or ground state is in some doubt; see the notes after the results.", "structure": {"cell": {"a": 3.825, "c": 5.885}, "sites": [["Pu", "2d", "1/3", "2/3", 0.2408], ["O", "1a", 0, 0, 0], ["O", "2d", "1/3", "2/3", 0.6453]], "relaxed_in": "r²SCAN", "starting_structure": "a measured one from the Crystallography Open Database"}, "ground_state": {"method": "r²SCAN", "program": "dft", "energy_above_hull_meV_per_atom": 54, "magnetic_order": "ferromagnetic", "kind_of_order_is_decided_in_this_method": false}, "notes_on_the_results": {"notes": ["The electrons, or their response, did not reach self-consistency.", "The remaining notes are on the crystal's structure and ground state.", "The crystal lies 54 meV per atom above another structure of this formula, one from the Materials Project in space group Ia-3.", "The ground state's moments on plutonium are the spins alone, without the orbital moments that spin–orbit coupling brings. The real moments on plutonium, and their order, may be quite different, or they may vanish.", "A distortion to a lower symmetry strains the crystal by up to 0.4% and shifts atoms by up to 0.03 Å, which is averaged out in the structure that is given."]}, "run_times": {"this_calculation": ["r²SCAN finite-difference Γ-point phonons with their ground state, with its SCF unconverged, 2 runs (20 atoms, 180 k-points, spin-polarised): 27 to 54 min each on 16 vCPUs (Intel Xeon)."]}}